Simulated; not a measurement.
{"formula": "Cs2NaVF6", "space_group": "C2/m", "property": "electric field gradients and quadrupole couplings", "method": {"name": "r²SCAN+U (U = 1 eV on V)", "program": "dft", "known_error": "In our tests on 74 crystals, none a known magnet or with a U, 83 quadrupole couplings lay typically 10% from the measured ones, but small ones can be far off, and in four salts with nearly degenerate d orbitals Fe's Mössbauer splittings were mostly 1.6 to 3 times too large."}, "notes": ["The gradients are for atoms at rest. Vzz is the tensor's principal value of largest size. A coupling is the size of eQVzz/h, for the isotope's tabulated quadrupole moment Q (Stone, IAEA, INDC(NDS)-0833, 2021). A site's number counts its element's sites in the structure's order.", "The gradients are those of the magnetic state, whose order, uneven filling of the orbitals or slight distortion can give a site a gradient or an asymmetry that the structure's symmetry forbids. Where it makes a site's atoms differ, the largest is given. An NQR line leaves out the hyperfine field of that order, which would split it.", "The remaining notes are on the crystal's structure and ground state.", "In our tests on five chlorides and bromides, the gap in r²SCAN with a U was up to 1.5 eV too narrow. We have tested no fluoride, whose gap may be several eV too narrow.", "r²SCAN+U can choose the wrong magnetic order, or give one to a crystal that really has none.", "With a U, an order of the d orbitals can distort a crystal far more than it really does."], "caution": "The crystal's structure or ground state is in some doubt; see the notes after the results.", "structure": {"cell": {"a": 10.87, "b": 6.248, "c": 10.774, "beta": 109.82}, "sites": [["Cs", "4i", 0.1268, 0, 0.3827], ["Cs", "4i", 0.2837, 0, 0.8468], ["Na", "4i", 0.4034, 0, 0.2103], ["V", "2a", 0, 0, 0], ["V", "2d", 0, 0.5, 0.5], ["F", "4i", 0.1848, 0, 0.1107], ["F", "4i", 0.3954, 0, 0.6167], ["F", "8j", 0.0386, 0.223, 0.891], ["F", "8j", 0.1102, 0.2852, 0.6156]], "relaxed_in": "r²SCAN+U (U = 1 eV on V)", "starting_structure": "a calculated one from the Materials Project"}, "values": {"sites": {"Cs1": {"Vzz_1e21_V_per_m2": -0.79, "asymmetry": 0.37, "isotope": "133Cs", "quadrupole_coupling_size_MHz": 0.065, "highest_NQR_line_MHz": 0.014}, "Cs2": {"Vzz_1e21_V_per_m2": 2.12, "asymmetry": 0.34, "isotope": "133Cs", "quadrupole_coupling_size_MHz": 0.176, "highest_NQR_line_MHz": 0.037}, "Na": {"Vzz_1e21_V_per_m2": 0.058, "asymmetry": 0.57, "Vzz_axis": "at 60° to its shortest bond (to F)", "isotope": "23Na", "quadrupole_coupling_size_MHz": 0.146, "highest_NQR_line_MHz": 0.077}, "V1": {"Vzz_1e21_V_per_m2": 8.38, "asymmetry": 0.03, "isotope": "51V", "quadrupole_coupling_size_MHz": 10.5, "highest_NQR_line_MHz": 2.26}, "V2": {"Vzz_1e21_V_per_m2": 8.15, "asymmetry": 0.75, "isotope": "51V", "quadrupole_coupling_size_MHz": 10.2, "highest_NQR_line_MHz": 2.06}, "F1": {"Vzz_1e21_V_per_m2": 5.98, "asymmetry": 0.34}, "F2": {"Vzz_1e21_V_per_m2": 5.58, "asymmetry": 0.38}, "F3": {"Vzz_1e21_V_per_m2": 5.97, "asymmetry": 0.31}, "F4": {"Vzz_1e21_V_per_m2": 5.32, "asymmetry": 0.29}}}, "ground_state": {"method": "r²SCAN+U", "program": "dft", "energy_above_hull_meV_per_atom": 0, "magnetic_order": "ferromagnetic", "kind_of_order_is_decided_in_this_method": false}, "notes_on_the_results": {"notes": ["The remaining notes are on the crystal's structure and ground state.", "The crystal's structure is within 0.1 Å of space group R-3m.", "The crystal's relaxation began in space group R-3m with 20 atoms in the primitive cell, and didn't keep that symmetry.", "The magnetic order is undecided, since the lowest states are too close to rank with confidence.", "The electrons with a U may settle in several states, and this is the lowest that a search found in this cell."]}, "run_times": {"this_property": ["r²SCAN+U single point with electric field gradients (20 atoms, 144 k-points, spin-polarised): 28 s on 16 vCPUs (AMD EPYC)."]}}